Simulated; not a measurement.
{"formula": "Nb2Rh3Pt3", "space_group": "Pmmm", "property": "electric field gradients and quadrupole couplings", "method": {"name": "r²SCAN", "program": "dft", "known_error": "These runs use's own PAW data, which differ from the ground state's."}, "notes": ["The gradients are for atoms at rest. Vzz is the tensor's principal value of largest size. A coupling is the size of eQVzz/h, for the isotope's tabulated quadrupole moment Q (Stone, IAEA, INDC(NDS)-0833, 2021). A site's number counts its element's sites in the structure's order.", "Spin–orbit coupling is left out, which can move the gradients at and beside Pt. In our tests it moved some heavy elements' by next to nothing, and Bi's in Bi₂Se₃ by over half."], "caution": "Some of these results are doubtful; see the notes after them.", "values": {"sites": {"Nb": {"Vzz_1e21_V_per_m2": 0.33, "asymmetry": 0.67, "isotope": "93Nb", "quadrupole_coupling_size_MHz": 2.56, "highest_NQR_line_MHz": 0.41}, "Rh1": {"Vzz_1e21_V_per_m2": -3.23, "asymmetry": 0.03}, "Rh2": {"Vzz_1e21_V_per_m2": -3.03, "asymmetry": 0.24}, "Rh3": {"Vzz_1e21_V_per_m2": -3.22, "asymmetry": 0.26}, "Pt1": {"Vzz_1e21_V_per_m2": -5.56, "asymmetry": 0.51, "Vzz_axis": "along a"}, "Pt2": {"Vzz_1e21_V_per_m2": -5.18, "asymmetry": 0.34, "Vzz_axis": "along c"}}}, "structure": {"cell": {"a": 3.919, "b": 3.966, "c": 7.73}, "sites": [["Nb", "2q", 0, 0, 0.2442], ["Rh", "1b", 0.5, 0, 0], ["Rh", "1d", 0.5, 0, 0.5], ["Rh", "1e", 0, 0.5, 0], ["Pt", "1g", 0, 0.5, 0.5], ["Pt", "2t", 0.5, 0.5, 0.2482]], "relaxed_in": "r²SCAN", "starting_structure": "a calculated one from the Alexandria database"}, "ground_state": {"method": "r²SCAN", "program": "dft", "energy_above_hull_meV_per_atom": 6, "magnetic_order": "none"}, "notes_on_the_results": {"notes": ["By Löwdin's projections in the DFT code, Pt1's d orbitals hold 8.88 electrons, and dxy + dx²−y² − (dxz + dyz)/2 − dz² is −0.02, with z along the axis of Vzz; Pt2's d orbitals hold 8.87 electrons, and dxy + dx²−y² − (dxz + dyz)/2 − dz² is −0.03, with z along the axis of Vzz. These counts move charge from anions to cations, so they compare only between sites with like neighbours, and to about 0.03 electron. A positive imbalance makes Vzz more positive, but uneven p orbitals, which aren't counted, often outweigh it.", "The gradient at Pt1 and Pt2 is what is left of large parts that cancel.", "At Nb, Rh1, Rh2 and Rh3, a coarser mesh of k-points may change the gradient by up to a quarter, or by 0.04 × 10²¹ V/m² where it is small.", "We haven't compared a gradient at Pt1 and Pt2 with measurement, so the known error doesn't cover it."]}, "run_times": {"this_property": ["r²SCAN single point with electric field gradients (8 atoms, 3,328 k-points): 85 s on 4 vCPUs (Intel Xeon).", "r²SCAN single point with electric field gradients on a coarser k-mesh as a check (8 atoms, 1,568 k-points): 3.2 min on 4 vCPUs (Intel Xeon).", "r²SCAN single point (8 atoms, 800 k-points): 37 s on 4 vCPUs (AMD EPYC).", "Together these used 21 vCPU-minutes."]}}